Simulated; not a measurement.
{"formula": "NaCdVCl6", "space_group": "P-31c", "property": "band gap", "method": {"name": "HSE06, without phonons or spin–orbit coupling", "program": "dft", "known_error": "In our tests on 44 magnetic insulators of 3d metals, HSE06 missed the measured gap, mostly an edge of absorption, by 0.7 eV on average, and was usually too wide."}, "notes": ["Whether the gap is direct is judged in the zone of the magnetic cell, which is twice as large as the crystal's primitive cell and folds its bands.", "Excitations within a partly filled d shell can absorb light far below this gap.", "The remaining notes are on the crystal's structure and ground state.", "r²SCAN+U+rVV10 can choose the wrong magnetic order, or give one to a crystal that really has none."], "caution": "The crystal's structure or ground state is in some doubt; see the notes after the results.", "values": {"band_gap_eV": 2.99, "gap_type": "indirect, but nearly direct", "least_direct_gap_eV": 3.01, "sizes_of_the_largest_moments_within_atomic_spheres_μB": {"V": 1.76}}, "structure": {"cell": {"a": 6.468, "c": 11.779}, "sites": [["Na", "2b", 0, 0, 0], ["Cd", "2c", "1/3", "2/3", 0.25], ["V", "2d", "2/3", "1/3", 0.25], ["Cl", "12i", 0.0267, 0.3681, 0.6326]], "relaxed_in": "r²SCAN+U+rVV10 (U = 1 eV on V)", "starting_structure": "a calculated one from the Alexandria database"}, "ground_state": {"method": "r²SCAN+U+rVV10", "program": "dft", "energy_above_hull_meV_per_atom": 7, "band_gap_eV": 1.56, "magnetic_order": "antiferromagnetic", "kind_of_order_is_decided_in_this_method": false}, "notes_on_the_results": {"notes": ["The remaining notes are on the crystal's structure and ground state.", "The magnetic order is undecided, since the lowest states are too close to rank with confidence.", "The gap depends on the order: in r²SCAN+U+rVV10 and on the same k-points, another state, with a net moment of 2.0 μB per formula unit, has a gap that is 0.19 eV narrower."]}, "run_times": {"this_property": ["HSE06 single point with band energies (36 atoms, 8 k-points, bands at 4 k-points, spin-polarised): 1.7 min on 32 vCPUs (Intel Xeon)."]}}